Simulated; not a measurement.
{"formula": "CdS", "space_group": "P6_3mc", "property": "relaxed structure and ground state", "method": {"name": "OFR2", "program": "VASP 6.6.1", "in_general": "The crystal is relaxed with density functional theory in VASP, a plane-wave PAW code, using OFR2, a meta-GGA functional that takes the density's Laplacian in place of the orbitals' kinetic energy, with spin. DFT starts from a learned potential's guess (PET-MAD or PET-OMat) where that lies near the starting structure, and from the starting structure too where the guess goes far. A few collinear magnetic orders are tried wherever a moment survives, and the relaxation keeps the starting symmetry unless such an order lowers it. All this is at 0 K, for perfectly ordered crystals, without zero-point energy, spin–orbit coupling, a Hubbard U or long-range dispersion forces. VASP gives the energies, forces and stresses, and our own optimiser moves the atoms and the cell, with the stress corrected for the finite cutoff. In our tests 14 of 17 magnets with up to four atoms gave a result, for 4 to 38 core-hours each, and most larger ones hadn't after three hours on 16 CPUs. Its stress missed its energy's slope by enough to move the volumes of elemental H, Mn and Fe by 4 to 5%, and its forces on Zr were noisy by up to 0.08 eV/Å. Two elements that it doesn't take here converged in it to energies that seem too low by over 0.1 eV per atom, and a compound could do the same.", "caveats": ["In our tests this functional took one or more elements, which it isn't run on, to energies that seem too low by over 0.1 eV per atom. A compound could do the same."]}, "structure": {"cell": {"a": 4.136, "c": 6.721}, "sites": [["Cd", "2b", "1/3", "2/3", 0], ["S", "2b", "1/3", "2/3", 0.3767]], "relaxed_in": "OFR2", "starting_structure": "a measured one from the Crystallography Open Database", "before_relaxation": {"space_group": "P6_3mc", "cell": {"a": 4.15, "c": 6.737}, "sites": [["Cd", "2b", "1/3", "2/3", 0], ["S", "2b", "1/3", "2/3", 0.375]]}}, "values": {"volume_Å3_per_atom": 24.89, "density_g_per_cm3": 4.82, "formation_energy_eV_per_atom": -0.713, "band_gap_eV": 1.27, "least_direct_gap_eV": 1.27, "magnetic_order": "none"}, "measured": ["Measured at an unlisted temperature: a = 4.150 Å and c = 6.737 Å (Ulrich and Zachariasen, Zeitschrift für Kristallographie, 1925; COD 1011054). Cells that old were often given in kX units, and so may be 0.2% too short. The relaxed volume is 0.9% smaller. In the measured cell, the relaxed fractional coordinates put every atom within 0.01 Å of its measured place."], "notes_on_the_results": {"notes": ["Relaxed CdS: space group P6_3mc, 4 atoms in the primitive cell, 24.89 Å³ per atom, 4.82 g/cm³", "Neighbours: Cd has 4 S at 2.53 Å [CdS₄ tetrahedron]. S has 4 Cd at 2.53 Å.", "Formation energy: −0.713 eV per atom, from hcp Cd (space group P6_3/mmc) and orthorhombic S₈ (space group Fddd).", "Magnetism: no moments survive from a start with parallel spins.", "Band gap (OFR2): 1.27 eV, direct, at Γ."]}, "run_times": {"this_calculation": ["VASP, OFR2 single point, 2 runs (4 atoms): 35 s (75 k-points, spin-polarised, light settings) and 47 s (245 k-points) on 4 vCPUs (AMD EPYC).", "The learned potential PET-OMat, finite-difference Hessian to precondition DFT's relaxation (4 atoms): 8 s on 4 vCPUs (Intel Xeon).", "VASP, OFR2 relaxation (4 atoms, 75 k-points, 3 steps): 66 s on 4 vCPUs (AMD EPYC).", "VASP, OFR2 single point with band energies (4 atoms, 144 k-points, bands at 67 k-points): 2.1 min on 4 vCPUs (AMD EPYC).", "Together these used 19 vCPU-minutes."]}}